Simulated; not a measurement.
{"formula": "CsBiMgBr6", "space_group": "P312", "property": "refractive index and optical absorption", "method": {"name": "r²SCAN+rVV10 by independent particles, moved to HSE06's gap, without excitons, local fields, phonons or spin–orbit coupling", "program": "dft", "known_error": "In our tests on 54 crystals with direct gaps over 1.2 eV, it missed the refractive index measured below the gap by 3% on average, while Abbe numbers were about a quarter too high, and absorption near the edge was often only half the measured."}, "notes": ["The onsets share the error of HSE06's gap. In our tests on 56 compounds of Tl, Pb or Bi, HSE06 without spin–orbit coupling missed the measured gap by 0.5 eV on average, and was usually too wide.", "Coordinates of k are in the reciprocal axes of the conventional cell.", "The remaining notes are on the crystal's structure and ground state.", "Without spin–orbit coupling, the gap in r²SCAN+rVV10 of a compound of Pb, Bi or Po can be far wider than the real one, as it is in PbTe and Bi₂Te₃.", "With spin–orbit coupling a gap in r²SCAN+rVV10 is usually too narrow, so it needn't be nearer the real one than the gap without."], "caution": "Some of these results are doubtful; see the notes after them.", "values": {"refractive_index_at_long_wavelengths": 1.88, "electronic_permittivity": 3.55, "refractive_index_at_589_nm": 1.95, "refractive_index_at_589_nm_by_polarisation": {"across c": 1.97, "along c": 1.92}, "birefringence_at_long_wavelengths": 0.04, "birefringence_at_589_nm": 0.05, "abbe_number": 17, "onset_of_direct_absorption_at_1_per_μm_eV": 4.45, "onset_above_band_gap_eV": 0.06, "onset_of_direct_absorption_at_10_per_μm_eV": 4.5, "direct_absorption_at_589_nm_per_μm": 0, "efficiency_of_an_ideal_solar_cell_0.5_μm_thick_by_direct_absorption_percent": 0.0}, "structure": {"cell": {"a": 7.132, "c": 8.022}, "sites": [["Cs", "1a", 0, 0, 0], ["Bi", "1d", "1/3", "2/3", 0.5], ["Mg", "1f", "2/3", "1/3", 0.5], ["Br", "6l", 0.3768, 0.0199, 0.3014]], "relaxed_in": "r²SCAN+rVV10", "starting_structure": "a calculated one from the Alexandria database"}, "ground_state": {"method": "r²SCAN+rVV10", "program": "dft", "energy_above_hull_meV_per_atom": 43, "magnetic_order": "none"}, "notes_on_the_results": {"notes": ["Every transition is moved up by 0.49 eV, which makes the least direct gap 4.45 eV, as in HSE06. The band gap in HSE06 is 4.39 eV, and without phonons nothing is absorbed between the two.", "The transition across r²SCAN+rVV10's least direct gap, at a point near k = (0.67, −0.33, 0.27), is allowed: its Kane energy 2|p|²/m is 1.62 eV, as a mean over polarisations (2.4 across c and 0.00 along c).", "The polarisations' onsets lie close together: their spread, from where one reaches 1 per μm to where all do, is 0.02 eV.", "Up to 11 eV, the mean ε₂, smoothed by 0.1 eV, has 5 peaks, of which the lowest in energy and the most prominent are 6.7 at 4.9 eV, 6.1 at 5.7 eV, 3.2 at 8.7 eV and 4.1 at 9.5 eV.", "Spin–orbit coupling, which is left out, narrows the least direct gap by 1.22 eV, and may move the onsets by as much."]}, "run_times": {"this_property": ["HSE06 single point with band energies (9 atoms, 3×3×3 k-mesh, bands at 9 k-points): 2.4 min on 16 vCPUs (Intel Xeon).", "r²SCAN+rVV10 single point with independent-particle optics (9 atoms, 4×4×4 k-mesh, 98 bands, k·p interpolation between the k-points): 33 s on 4 vCPUs (Intel Xeon).", "r²SCAN+rVV10 single point with independent-particle optics (9 atoms, 4×4×4 k-mesh, 1 k-point for the optics, 28 empty bands): 18 s on 4 vCPUs (AMD EPYC).", "Together these used 41 vCPU-minutes."]}}